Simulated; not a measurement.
{"formula": "Al2(HPO3)3·4H2O", "space_group": "P2_1", "property": "elastic stiffness", "method": {"name": "r²SCAN, from the stresses under strains of about 1% with the atoms relaxed, at 0 K", "program": "dft", "known_error": "In our tests of r²SCAN on semiconductors and insulators without moments, the bulk modulus was typically 6% from the measured one (167 crystals), and the shear modulus 4%, mostly too high (57)."}, "notes": ["The constants are the independent ones, in Voigt's notation, with x along a and y in the plane of a and b.", "The first three moduli are a polycrystal's, as Hill's means of Reuss's and Voigt's bounds, and they give the sound speeds and the Debye temperature. The hydrostatic bulk modulus is a single crystal's, in the limit of zero pressure. The minimum conductivity is Cahill's estimate of what vibrations alone would carry in the same solid fully disordered, at high temperature, and isn't the crystal's.", "An elastically stable crystal can still have unstable vibrations.", "The remaining notes are on the crystal's structure and ground state.", "The gap in r²SCAN is typically 20 to 30% too narrow, by our tests."], "caution": "Some of these results are doubtful; see the notes after them.", "structure": {"cell": {"a": 7.564, "b": 9.917, "c": 8.1, "beta": 111.15}, "sites": [["Al", "2a", 0.0635, 0, 0.0234], ["Al", "2a", 0.4116, 0.7737, 0.6246], ["H", "2a", 0.0459, 0.738, 0.457], ["H", "2a", 0.1058, 0.1594, 0.3674], ["H", "2a", 0.1285, 0.8251, 0.336], ["H", "2a", 0.1614, 0.5932, 0.2923], ["H", "2a", 0.241, 0.4538, 0.244], ["H", "2a", 0.2616, 0.2424, 0.5069], ["H", "2a", 0.2699, 0.9478, 0.7706], ["H", "2a", 0.2697, 0.0297, 0.6026], ["H", "2a", 0.3509, 0.6792, 0.0768], ["H", "2a", 0.3793, 0.3065, 0.9154], ["H", "2a", 0.461, 0.4535, 0.7829], ["P", "2a", 0.2184, 0.7215, 0.9142], ["P", "2a", 0.2526, 0.2747, 0.9994], ["P", "2a", 0.4554, 0.9737, 0.3429], ["O", "2a", 0.0408, 0.6375, 0.8779], ["O", "2a", 0.084, 0.3686, 0.923], ["O", "2a", 0.1368, 0.5188, 0.2088], ["O", "2a", 0.1538, 0.1837, 0.493], ["O", "2a", 0.1592, 0.7539, 0.4258], ["O", "2a", 0.1845, 0.8721, 0.9267], ["O", "2a", 0.2039, 0.1276, 0.9547], ["O", "2a", 0.2409, 0.9744, 0.2504], ["O", "2a", 0.3049, 0.6975, 0.7741], ["O", "2a", 0.3244, 0.9509, 0.6773], ["O", "2a", 0.3531, 0.3025, 0.1973], ["O", "2a", 0.4683, 0.6044, 0.5603], ["O", "2a", 0.4885, 0.353, 0.5311]], "relaxed_in": "r²SCAN", "starting_structure": "a calculated one from the Materials Project"}, "values": {"bulk_modulus_GPa": 34.9, "shear_modulus_GPa": 20.2, "young_modulus_GPa": 50.7, "poisson_ratio": 0.26, "elastically_stable": true, "elastic_constants_GPa": {"C11": 52.0, "C12": 21.6, "C13": 24.4, "C22": 114, "C23": 32.4, "C33": 32.3, "C44": 33.2, "C55": 17.8, "C66": 33.5, "C15": -4.1, "C25": 1.5, "C35": 3.2, "C46": 6.1}, "density_g_per_cm3": 2.14, "hydrostatic_bulk_modulus_GPa": 30.4, "bulk_modulus_bounds_GPa": [30.4, 39.4], "shear_modulus_bounds_GPa": [15.4, 24.9], "universal_anisotropy_index": 3.3, "bulk_over_shear_modulus": 1.73, "young_moduli_along_x_y_z_GPa": [31.0, 80.5, 15.0], "linear_compressibilities_along_x_y_z_per_TPa": [6.68, 0.13, 26.1], "longitudinal_sound_speed_km_per_s": 5.37, "transverse_sound_speed_km_per_s": 3.07, "mean_sound_speed_km_per_s": 3.41, "debye_temperature_K": 474, "minimum_lattice_thermal_conductivity_W_per_m_K": 1.4}, "ground_state": {"method": "r²SCAN", "program": "dft", "energy_above_hull_meV_per_atom": 2, "magnetic_order": "none"}, "notes_on_the_results": {"notes": ["The crystal is so anisotropic that its polycrystal's shear modulus, and what follows from that, is only a rough guide."]}, "run_times": {"this_property": ["r²SCAN relaxation in a fixed cell for the elastic constants, 9 runs (58 atoms, 45 k-points): from 27 s (1 step) to 2.0 min (7 steps) on 16 vCPUs (AMD EPYC), summing to 13 min."]}}